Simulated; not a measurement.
{"formula": "YFe2Co2B", "space_group": "Cmm2", "property": "orbital make-up of the electronic states", "method": {"name": "r²SCAN, with Löwdin's projections of the states", "program": "our DFT code", "known_error": "In our tests on 61 crystals, our DFT code and VASP agreed within 0.05 eV on a centre and 1 point on a share nine times in ten, but another choice of orbitals often changes a share by 10 to 60% of itself, and typically moves a centre by 0.1 eV, or by 0.3 for an early metal's d and 0.7 for a metal's p."}, "notes": ["Our DFT code projects the states on free atoms' orbitals, made orthogonal by Löwdin's method, and our own script averages over energy, so counts and shares are approximate.", "A shell's centre is the mean energy of the middle 80% of its filled states, over all its element's atoms, and its marks are the means around their 10% and 90% points. Its count includes its share of the bonds, so a formally empty shell has one too.", "Energies are from the Fermi level, and states are counted down to −12 eV, or −17 for Y 4d and B 2p. A shell may have gaps between its marks, so its centre is a mean and needn't be a level. Weight in a distant band can pull a mark far out, and the centre too.", "Densities of states are of both spins, and are converged to about 5%, except beside narrow peaks and in dips. Those at the Fermi level are averaged over about 0.1 eV, so beside a steep edge they take in its tail.", "The rest of the states lies in shells that aren't named, such as most elements' outer s, or in no orbital, as between the atoms. Most metals' empty p shells aren't projected on, so their neighbours' counts and shares take in part of that weight.", "The d shell of Y is wide enough to take in part of the neighbours' states, so its weight in the filled states and at the Fermi level can be too high.", "The remaining notes are on the crystal's structure and ground state.", "r²SCAN puts the magnetic metals Cr, Fe and Co too low in energy beside many of their compounds, so one that has been made can seem unstable, most of all where that element is among its competing phases.", "r²SCAN can give a metal moments that are too large, or that the real one lacks, and can choose the wrong order."], "values": {"filled_shells": {"Y 4d": {"electrons_per_atom": 2.3, "centre_eV": -2.63, "lower_mark_eV": -6.0, "upper_mark_eV": -0.6}, "Fe 3d": {"electrons_per_atom": 6.7, "centre_eV": -2.71, "lower_mark_eV": -4.5, "upper_mark_eV": -0.9}, "Co 3d": {"electrons_per_atom": 7.8, "centre_eV": -2.48, "lower_mark_eV": -4.4, "upper_mark_eV": -0.9}, "B 2p": {"electrons_per_atom": 2.8, "centre_eV": -3.84, "lower_mark_eV": -6.2, "upper_mark_eV": -1.0}}, "states_at_the_fermi_level_per_eV_per_atom": 0.4, "mean_states_per_eV_per_atom_in_ranges_from_the_fermi_level": {"−1.5 to 0 eV": 0.9, "−0.3 to 0 eV": 0.6, "0 to 0.3 eV": 0.47, "0 to 1.5 eV": 0.73}, "shares_at_the_fermi_level_percent": {"Co 3d": 53, "Fe 3d": 24, "Y 4d": 8, "B 2p": 5, "the rest": 10}, "states_at_the_fermi_level_per_eV_per_atom_of_its_element": {"Y 4d": 0.19, "Fe 3d": 0.29, "Co 3d": 0.63, "B 2p": 0.11}}, "structure": {"cell": {"a": 5.114, "b": 8.755, "c": 6.883}, "sites": [["Y", "2a", 0, 0, 0], ["Y", "2a", 0, 0, 0.4961], ["Fe", "4c", 0.25, 0.25, 0.7154], ["Fe", "4e", 0, 0.3343, 0.0079], ["Co", "2b", 0, 0.5, 0.2893], ["Co", "2b", 0, 0.5, 0.716], ["Co", "4c", 0.25, 0.25, 0.2901], ["B", "4e", 0, 0.3334, 0.4988]], "relaxed_in": "r²SCAN", "starting_structure": "a calculated one, made by putting other elements into a structure from the Materials Project or the Crystallography Open Database and relaxing it with the learned potential PET-OMat"}, "ground_state": {"method": "r²SCAN", "program": "our DFT code", "energy_above_hull_meV_per_atom": 90, "magnetic_order": "antiferromagnetic"}, "notes_on_the_results": {"notes": ["Within 1.5 eV of the Fermi level the density of states, per eV and atom and averaged over about 0.1 eV, is highest (1.31) at −1.25 eV. Within 1.5 eV of the Fermi level it is lowest (0.38) at +0.05 eV."]}, "run_times": {"this_property": ["Our DFT code, r²SCAN single point with density of states (24 atoms, 192 k-points, 1,125-point k-mesh for the density of states, spin-polarised): 4.1 min on 16 vCPUs (AMD EPYC)."]}}